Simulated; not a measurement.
{"formula": "C16H20Cu2MgN2O22", "space_group": "P-1", "property": "orbital make-up of the electronic states", "method": {"name": "r²SCAN+rVV10, with Löwdin's projections of the states", "program": "our DFT code", "known_error": "In our tests on 61 crystals, our DFT code and VASP agreed within 0.05 eV on a centre and 1 point on a share nine times in ten, but another choice of orbitals often changes a share by 10 to 60% of itself, and typically moves a centre by 0.1 eV, or by 0.3 for an early metal's d and 0.7 for a metal's p."}, "notes": ["Our DFT code projects the states on free atoms' orbitals, made orthogonal by Löwdin's method, and our own script averages over energy, so counts and shares are approximate.", "A shell's centre is the mean energy of the middle 80% of its filled states, over all its element's atoms, and its marks are the means around their 10% and 90% points. Its count includes its share of the bonds, so a formally empty shell has one too.", "What a shell has below the lowest energy that is counted, as in the 2s bands of N, O and F, is left out, so its count can be short.", "Energies are from the valence-band top, and states are counted down to −12 eV. A shell may have gaps between its marks, so its centre is a mean and needn't be a level. Weight in a distant band can pull a mark far out, and the centre too.", "The shares of the highest filled and the lowest empty state are means over any states that are degenerate with them. Those within 0.3 eV can differ, since a flatter band nearby can outweigh that state.", "The rest of the states lies in shells that aren't named, such as most elements' outer s, or in no orbital, as between the atoms. Most metals' empty p shells aren't projected on, so their neighbours' counts and shares take in part of that weight.", "The remaining notes are on the crystal's structure and ground state.", "r²SCAN binds monovalent Cu in oxides too weakly against divalent Cu and the metal, by about 0.1 eV for each Cu atom in our test against measurement. So it makes Cu₂O unstable against CuO and Cu, though the real one is stable.", "Without a U, the gap in r²SCAN+rVV10 of a compound with moments on an open d shell can be several times too narrow.", "r²SCAN+rVV10 can choose the wrong magnetic order, or give one to a crystal that really has none."], "values": {"filled_shells": {"N 2p": {"electrons_per_atom": 1.8, "centre_eV": -7.82, "lower_mark_eV": -8.5, "upper_mark_eV": -6.2}, "H 1s": {"electrons_per_atom": 0.4, "centre_eV": -6.75, "lower_mark_eV": -8.7, "upper_mark_eV": -4.0}, "Cu 3d": {"electrons_per_atom": 9.2, "centre_eV": -1.88, "lower_mark_eV": -4.5, "upper_mark_eV": -0.4}, "C 2p": {"electrons_per_atom": 2.4, "centre_eV": -5.34, "lower_mark_eV": -9.9, "upper_mark_eV": -1.1}, "O 2p": {"electrons_per_atom": 4.8, "centre_eV": -3.8, "lower_mark_eV": -7.9, "upper_mark_eV": -1.1}}, "shares_within_0.3_eV_of_the_valence_band_top_percent": {"O 2p": 42, "Cu 3d": 35, "C 2p": 19, "the rest": 3}, "shares_within_0.3_eV_of_the_conduction_band_bottom_percent": {"Cu 3d": 62, "O 2p": 30, "C 2p": 3, "the rest": 5}, "shares_of_the_highest_filled_state_percent": {"Cu 3d": 42, "O 2p": 34, "C 2p": 21, "the rest": 3}, "shares_of_the_lowest_empty_state_percent": {"Cu 3d": 61, "O 2p": 30, "C 2p": 3, "the rest": 5}}, "structure": {"cell": {"a": 4.988, "b": 9.679, "c": 12.526, "alpha": 75.08, "beta": 76.29, "gamma": 82.07}, "sites": [["N", "2i", 0.2947, 0.5621, 0.3037], ["H", "2i", 0.0021, 0.4719, 0.1902], ["H", "2i", 0.0736, 0.3575, 0.0241], ["H", "2i", 0.1605, 0.0182, 0.1892], ["H", "2i", 0.2252, 0.2347, 0.8815], ["H", "2i", 0.2223, 0.1495, 0.7904], ["H", "2i", 0.2641, 0.3737, 0.5046], ["H", "2i", 0.2536, 0.4683, 0.9296], ["H", "2i", 0.3248, 0.7644, 0.9532], ["H", "2i", 0.3686, 0.7869, 0.0665], ["H", "2i", 0.3513, 0.0992, 0.0803], ["Cu", "2i", 0.454, 0.0124, 0.3844], ["Mg", "1a", 0, 0, 0], ["C", "2i", -0.0065, 0.4039, 0.274], ["C", "2i", 0.0038, 0.8524, 0.3908], ["C", "2i", 0.0184, 0.7661, 0.5076], ["C", "2i", 0.1415, 0.3504, 0.4516], ["C", "2i", 0.14, 0.436, 0.3444], ["C", "2i", 0.1621, 0.7137, 0.6898], ["C", "2i", 0.1781, 0.7982, 0.5773], ["C", "2i", 0.3034, 0.7431, 0.7736], ["O", "2i", 0.1622, 0.0695, 0.1109], ["O", "2i", 0.1842, 0.9405, 0.3337], ["O", "2i", 0.1948, 0.1636, 0.6486], ["O", "2i", 0.2373, 0.1381, 0.8687], ["O", "2i", 0.2178, 0.3676, 0.9559], ["O", "2i", 0.2749, 0.6591, 0.87], ["O", "2i", 0.2618, 0.6434, 0.2135], ["O", "2i", 0.3248, 0.8386, 0.9947], ["O", "2i", 0.3329, 0.9067, 0.5387], ["O", "2i", 0.4472, 0.8497, 0.7512], ["O", "2i", 0.4478, 0.5827, 0.3608]], "relaxed_in": "r²SCAN+rVV10", "starting_structure": "a measured one from the Crystallography Open Database"}, "ground_state": {"method": "r²SCAN+rVV10", "program": "our DFT code", "energy_above_hull_meV_per_atom": 209, "magnetic_order": "antiferromagnetic"}, "notes_on_the_results": {"notes": ["The remaining notes are on the crystal's structure and ground state.", "Its volume ends 6% smaller than in the measured structure from which it began. The calculation leaves out thermal and zero-point expansion."]}, "run_times": {"this_property": ["Our DFT code, r²SCAN+rVV10 single point with density of states (63 atoms, 45 k-points, 360-point k-mesh for the density of states, spin-polarised): 14 min on 16 vCPUs (AMD EPYC)."]}}